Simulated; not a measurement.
{"formula": "Sn(SCN)2", "space_group": "P-1", "property": "orbital make-up of the electronic states", "method": {"name": "r²SCAN+rVV10, with Löwdin's projections of the states", "program": "our DFT code", "known_error": "In our tests on 61 crystals, our DFT code and VASP agreed within 0.05 eV on a centre and 1 point on a share nine times in ten, but another choice of orbitals often changes a share by 10 to 60% of itself, and typically moves a centre by 0.1 eV, or by 0.3 for an early metal's d and 0.7 for a metal's p."}, "notes": ["Our DFT code projects the states on free atoms' orbitals, made orthogonal by Löwdin's method, and our own script averages over energy, so counts and shares are approximate.", "A shell's centre is the mean energy of the middle 80% of its filled states, over all its element's atoms, and its marks are the means around their 10% and 90% points. Its count includes its share of the bonds, so a formally empty shell has one too.", "What a shell has below the lowest energy that is counted, as in the 2s bands of N, O and F, is left out, so its count can be short.", "Energies are from the valence-band top, and states are counted down to −12 eV, or −17 for Sn 5s. A shell may have gaps between its marks, so its centre is a mean and needn't be a level. Weight in a distant band can pull a mark far out, and the centre too.", "The shares of the highest filled and the lowest empty state are means over any states that are degenerate with them. Those within 0.3 eV can differ, since a flatter band nearby can outweigh that state.", "The rest of the states lies in shells that aren't named, such as most elements' outer s, or in no orbital, as between the atoms.", "These states are calculated without spin–orbit coupling, which would split Sn 5p.", "The remaining notes are on the crystal's structure and ground state.", "The gap in r²SCAN+rVV10 is typically 20 to 30% too narrow, by our tests."], "structure": {"cell": {"a": 4.824, "b": 5.678, "c": 10.234, "alpha": 100.25, "beta": 96.84, "gamma": 93.66}, "sites": [["Sn", "2i", 0.1782, 0.1993, 0.2446], ["C", "2i", 0.1845, 0.3991, 0.8719], ["C", "2i", 0.2027, 0.748, 0.4999], ["N", "2i", 0.0809, 0.7737, 0.5935], ["N", "2i", 0.1402, 0.5904, 0.8498], ["S", "2i", 0.2619, 0.1399, 0.9038], ["S", "2i", 0.3826, 0.7175, 0.3753]], "relaxed_in": "r²SCAN+rVV10", "starting_structure": "a measured one from the Crystallography Open Database"}, "values": {"filled_shells": {"Sn 5s": {"electrons_per_atom": 1.8, "centre_eV": -4.63, "lower_mark_eV": -9.1, "upper_mark_eV": -0.5}, "Sn 5p": {"electrons_per_atom": 1.3, "centre_eV": -3.96, "lower_mark_eV": -7.6, "upper_mark_eV": -1.0}, "C 2p": {"electrons_per_atom": 2.1, "centre_eV": -4.79, "lower_mark_eV": -6.0, "upper_mark_eV": -3.8}, "N 2p": {"electrons_per_atom": 3.7, "centre_eV": -4.34, "lower_mark_eV": -8.1, "upper_mark_eV": -1.1}, "S 3p": {"electrons_per_atom": 4.2, "centre_eV": -2.85, "lower_mark_eV": -6.6, "upper_mark_eV": -0.7}}, "shares_within_0.3_eV_of_the_valence_band_top_percent": {"S 3p": 47, "Sn 5s": 22, "N 2p": 20, "Sn 5p": 8, "C 2p": 2, "the rest": 2}, "shares_within_0.3_eV_of_the_conduction_band_bottom_percent": {"Sn 5p": 51, "C 2p": 25, "N 2p": 12, "S 3p": 3, "the rest": 9}, "shares_of_the_highest_filled_state_percent": {"S 3p": 47, "Sn 5s": 24, "N 2p": 19, "Sn 5p": 7, "C 2p": 1, "the rest": 2}, "shares_of_the_lowest_empty_state_percent": {"Sn 5p": 55, "C 2p": 22, "N 2p": 12, "S 3p": 2, "the rest": 9}}, "ground_state": {"method": "r²SCAN+rVV10", "program": "our DFT code", "energy_above_hull_meV_per_atom": 360, "magnetic_order": "none"}, "run_times": {"this_property": ["Our DFT code, r²SCAN+rVV10 single point with density of states (14 atoms, 90 k-points, 720-point k-mesh for the density of states): 35 s on 16 vCPUs (AMD EPYC)."]}}